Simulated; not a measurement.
{"formula": "CdZnTe2", "space_group": "Cm", "property": "point defect", "of": {"defect": "Cd on Zn's site", "site": ["Zn", "2a", 0.4938, 0, 0.4858]}, "method": {"name": "DD-RSH-CAM supercell at one k-point, with the atoms held where r²SCAN+rVV10 left them after a search in PBEsol, and corrected for its size", "program": "VASP 6.6.1, with our DFT code for the band gap and the permittivities, and pydefect 0.10.1 for the correction", "known_error": "This sort of defect wasn't checked systematically, but donors' levels deeper than 0.1 eV were 0.4 eV from measured ones on average, and anion vacancies' 0.2 eV."}, "notes": ["Charges from +2 to −2 were calculated, in a supercell of 48 atoms whose images lie 11.8 Å apart. There, at one mean-value k-point, away from Γ, VASP relaxed 14 defect structures with PBEsol, and then, with r²SCAN+rVV10, the best at each charge that the defect held. A relaxation stops, often at its first step in the second functional, once it is predicted to gain under 4 meV more in the first or 8 meV in the second, and that gain is counted. One that runs out of steps may have up to 50 meV left. The size correction (after Kumagai and Oba) uses a static permittivity of 10.5 to 10.6 by axis. Of two sites it is on the one that is lowest at a charge of 0, by 0.00 eV in PBEsol. Its other charges were started only there, and on another site its levels may differ.", "An electron that might trap itself beside it wasn't sought. Only the nearest neighbours are listed, so longer bonds may be left out.", "The remaining notes are on the crystal's structure and ground state.", "The gap in r²SCAN+rVV10 is typically 20 to 30% too narrow, by our tests.", "With spin–orbit coupling a gap in r²SCAN+rVV10 is usually too narrow, so it needn't be nearer the real one than the gap without."], "caution": "Some of these results are doubtful; see the notes after them.", "values": {"host_band_gap_eV": 2.26, "stable_charges": [0], "transition_levels": []}, "structure": {"cell": {"a": 14.74, "b": 4.433, "c": 7.747, "beta": 99.74}, "sites": [["Cd", "2a", 0, 0, 0], ["Cd", "2a", 0.2449, 0, 0.7371], ["Zn", "2a", 0.4938, 0, 0.4858], ["Zn", "2a", 0.7488, 0, 0.2468], ["Te", "2a", 0.1938, 0, 0.0712], ["Te", "2a", 0.4383, 0, 0.7911], ["Te", "2a", 0.6753, 0, 0.5347], ["Te", "2a", 0.9306, 0, 0.3174]], "relaxed_in": "r²SCAN+rVV10", "starting_structure": "a calculated one from the Alexandria database"}, "ground_state": {"method": "r²SCAN+rVV10", "program": "our DFT code", "energy_above_hull_meV_per_atom": 8, "magnetic_order": "none"}, "notes_on_the_results": {"notes": ["VASP then ran DD-RSH-CAM on one of the defect's structures and on the perfect cell, with the atoms held. Those are the states that were stable in r²SCAN or might become so, and the hybrid hasn't tested any other charge. The valence-band top is the perfect cell's highest level, moved by r²SCAN's step from its k-point to the true top, and the gap of 2.3 eV is DD-RSH-CAM's by our DFT code. These values leave out spin–orbit coupling, which narrows the ground state's gap by 0.25 eV. DD-RSH-CAM's share of exact exchange falls from 100% at short range to 13% at long range, which is the inverse of the crystal's electronic permittivity, and is half way between at 0.4 Å.", "The defect is neutral at every Fermi level, with no level found in the gap. No positive state was found to be stable in the gap. No negative state was found to be stable in the gap.", "Counting from the valence-band top, the study from r²SCAN+rVV10's energies, in HSE06's gap of 1.8 eV, has no level in the gap.", "At a charge of 0, it has 4 Te at 2.78 to 2.80 Å, where Zn had 4 Te at 2.63 to 2.66 Å.", "Another form of this crystal is 4 meV per atom lower, so this one may be unstable to a distortion that this supercell can't hold."]}, "run_times": {"this_property": ["Our DFT code, r²SCAN DFPT permittivity and Born charges with their ground state (8 atoms, 96 k-points, 432-point k-mesh for the density and further k-points of its own for the field's response): 2.3 min on 16 vCPUs (AMD EPYC).", "Our DFT code, RPA@r²SCAN dielectric matrix at one q-point with its ground state (8 atoms, 3 k-points, 1,041 empty bands, 150 eV screening cutoff): 33 s on 16 vCPUs (AMD EPYC).", "Our DFT code, DD-RSH-CAM single point (8 atoms, 72 k-points): 3.9 min on 16 vCPUs (AMD EPYC).", "Our DFT code, r²SCAN single point, 2 runs (8 atoms): 8 s (36 k-points) and 20 s (160 k-points) on 4 vCPUs (AMD EPYC).", "Our DFT code, r²SCAN single point with band energies, 3 runs (8 atoms): from 9 s (36 k-points, bands at 11 k-points) to 29 s (36 k-points, bands at 100 k-points) on 4 vCPUs (AMD EPYC), summing to 56 s.", "Our DFT code, HSE06 single point (8 atoms, 72 k-points): 2.2 min on 16 vCPUs (AMD EPYC).", "Our DFT code, r²SCAN DFPT Γ-point phonons, permittivity and Born charges with their ground state (8 atoms, 96 k-points, 432-point k-mesh for the density and further k-points of its own for the field's response): 3.7 min on 16 vCPUs (AMD EPYC).", "pydefect, finite-size charge corrections, 12 runs: 2 to 3 s each on 4 vCPUs, summing to 29 s.", "Its runs, timed or not, include those on the perfect crystal, and the semilocal search for the defect's structures."]}}